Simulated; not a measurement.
{"series": "Mo adatoms on Co(0001), with a solute in a quarter of its top layer", "what_changes": "the solute", "about": "These values are gathered from the members' own records, and the series may have further members that aren't given here. A pair of members is compared in the methods that have both. The methods disagree on it if two put it in opposite orders, each by more than any stated margin, and it's otherwise too close to tell if one is within that margin. Signs are counted likewise. A percentage is null where the mean size is within the margin. Agreement between methods doesn't show that they're right.", "quantities": [{"quantity": "barrier for hopping, in the easiest direction, in eV", "methods_and_checks": [{"for": ["none"], "about": "Plane-wave PAW in the DFT code. Sites and paths were searched on a learned potential that was corrected to each member's first method, and were converged in every semilocal one, while any hybrid's values are single points. A barrier for hopping is the highest saddle on the lowest route that was found from the adatom's lowest site to a copy of it, less that site's energy. On flat faces, mostly of metals, r²SCAN+rVV10's barriers have a median error of 26% against 87 measurements, which misses our mark of 20%."}, {"for": ["Mg", "Al", "Si", "Ti", "Cr", "Mn", "Ni", "Cu", "Zn", "Ga", "Ge", "Zr", "Mo", "Ru", "Pd", "Ag", "In", "Sn", "Sb", "Ta", "W", "Ir", "Pt", "Au", "Pb", "Bi"], "about": "Plane-wave PAW in the DFT code. Sites and paths were searched on a learned potential that was corrected to each member's first method, and were converged in every semilocal one, while any hybrid's values are single points. A barrier for hopping is the highest saddle on the lowest route that was found from the adatom's lowest site to a copy of it, less that site's energy. On flat faces, mostly of metals, r²SCAN+rVV10's barriers have a median error of 26% against 87 measurements, which misses our mark of 20%. No strained, capped, alloyed or partly covered metal was among them."}], "members": [{"member": "none", "note": "Its own record lists a doubt.", "RPBE": 0.306, "r²SCAN+rVV10": 0.231}, {"member": "Mg", "note": "Its own record lists a doubt, and the adatom is only metastable on the surface. A rearranged structure has an adsorption energy of -4.97 eV in RPBE.", "RPBE": 1.396, "r²SCAN+rVV10": 1.015}, {"member": "Al", "note": "Its own record lists a doubt.", "RPBE": 1.084, "r²SCAN+rVV10": 0.743}, {"member": "Si", "RPBE": 0.191, "r²SCAN+rVV10": 0.151}, {"member": "Ti", "RPBE": 1.206, "r²SCAN+rVV10": 0.895}, {"member": "Cr", "RPBE": 0.494, "r²SCAN+rVV10": 0.46}, {"member": "Mn", "note": "Its own record lists a doubt.", "RPBE": 0.546, "r²SCAN+rVV10": 0.636}, {"member": "Ni", "note": "Its own record lists a doubt.", "RPBE": 0.533, "r²SCAN+rVV10": 0.273}, {"member": "Cu", "note": "Its own record lists a doubt.", "RPBE": 0.973, "r²SCAN+rVV10": 0.546}, {"member": "Zn", "RPBE": 1.121, "r²SCAN+rVV10": 0.608}, {"member": "Ga", "RPBE": 0.894, "r²SCAN+rVV10": 0.448}, {"member": "Ge", "note": "Its own record lists a doubt.", "RPBE": 0.459, "r²SCAN+rVV10": 0.334}, {"member": "Zr", "note": "Its own record lists a doubt.", "RPBE": 1.06, "r²SCAN+rVV10": 0.82}, {"member": "Mo", "RPBE": 0.468, "r²SCAN+rVV10": 0.221}, {"member": "Ru", "RPBE": 0.344, "r²SCAN+rVV10": 0.286}, {"member": "Pd", "note": "Its own record lists a doubt.", "RPBE": 0.889, "r²SCAN+rVV10": 0.558}, {"member": "Ag", "note": "Its own record lists a doubt.", "RPBE": 1.223, "r²SCAN+rVV10": 0.733}, {"member": "In", "note": "Its own record lists a doubt, and the adatom is only metastable on the surface. A rearranged structure has an adsorption energy of -4.75 eV in RPBE.", "RPBE": 0.924, "r²SCAN+rVV10": 1.011}, {"member": "Sn", "note": "Its own record lists a doubt, and the adatom is only metastable on the surface. A rearranged structure has an adsorption energy of -4.64 eV in RPBE.", "RPBE": 0.784, "r²SCAN+rVV10": 0.903}, {"member": "Sb", "note": "Its own record lists a doubt, and the adatom is only metastable on the surface. A rearranged structure has an adsorption energy of -4.92 eV in RPBE.", "RPBE": 0.498, "r²SCAN+rVV10": 0.603}, {"member": "Ta", "RPBE": 1.18, "r²SCAN+rVV10": 0.944}, {"member": "W", "RPBE": 0.553, "r²SCAN+rVV10": 0.296}, {"member": "Ir", "note": "Its own record lists a doubt.", "RPBE": 0.4, "r²SCAN+rVV10": 0.247}, {"member": "Pt", "note": "Its own record lists a doubt.", "RPBE": 0.678, "r²SCAN+rVV10": 0.321}, {"member": "Au", "note": "Its own record lists a doubt.", "RPBE": 0.934, "r²SCAN+rVV10": 0.609}, {"member": "Pb", "note": "Its own record lists a doubt, and the adatom is only metastable on the surface. A rearranged structure has an adsorption energy of -4.98 eV in RPBE.", "RPBE": 1.01, "r²SCAN+rVV10": 0.965}, {"member": "Bi", "note": "Its own record lists a doubt, and the adatom is only metastable on the surface. A rearranged structure has an adsorption energy of -5.16 eV in RPBE.", "RPBE": 0.676, "r²SCAN+rVV10": 0.697}], "agreement": {"margin": 0.02, "r²SCAN+rVV10 against RPBE": {"on_each_member's_sign": {"agree": 27, "disagree": 0}, "on_each_pair's_order": {"agree": 275, "disagree": 54, "too_close_to_tell": 22}, "mean_difference": -0.195, "mean_absolute_difference_as_percent_of_the_mean_size": 29.4, "mean_absolute_difference_in_changes_between_members_as_percent_of_their_mean_size": 58.4}}}, {"quantity": "adsorption energy, in eV", "methods_and_checks": ["Plane-wave PAW in the DFT code. Sites and paths were searched on a learned potential that was corrected to each member's first method, and were converged in every semilocal one, while any hybrid's values are single points. An adsorption energy is from the clean slab and the free atom, and is negative where the atom binds. Against 26 measured adsorption energies of metal atoms, nearly all on metals, r²SCAN+rVV10's median error is 26% (0.53 eV; always guessing the measured median gives 15%), and it binds too strongly in 21. That misses our mark of 10%."], "members": [{"member": "none", "note": "Its own record lists a doubt.", "RPBE": -3.409, "r²SCAN+rVV10": -3.387}, {"member": "Mg", "note": "Its own record lists a doubt, and the adatom is only metastable on the surface. A rearranged structure has an adsorption energy of -4.97 eV in RPBE.", "RPBE": -3.744, "r²SCAN+rVV10": -3.352}, {"member": "Al", "note": "Its own record lists a doubt.", "RPBE": -3.661, "r²SCAN+rVV10": -3.285}, {"member": "Si", "RPBE": -3.217, "r²SCAN+rVV10": -2.741}, {"member": "Ti", "RPBE": -4.29, "r²SCAN+rVV10": -4.171}, {"member": "Cr", "RPBE": -3.928, "r²SCAN+rVV10": -3.753}, {"member": "Mn", "note": "Its own record lists a doubt.", "RPBE": -4.084, "r²SCAN+rVV10": -3.906}, {"member": "Ni", "note": "Its own record lists a doubt.", "RPBE": -3.399, "r²SCAN+rVV10": -3.157}, {"member": "Cu", "note": "Its own record lists a doubt.", "RPBE": -3.505, "r²SCAN+rVV10": -3.277}, {"member": "Zn", "RPBE": -3.469, "r²SCAN+rVV10": -3.119}, {"member": "Ga", "RPBE": -3.218, "r²SCAN+rVV10": -2.788}, {"member": "Ge", "note": "Its own record lists a doubt.", "RPBE": -2.847, "r²SCAN+rVV10": -2.521}, {"member": "Zr", "note": "Its own record lists a doubt.", "RPBE": -3.999, "r²SCAN+rVV10": -4.037}, {"member": "Mo", "RPBE": -4.197, "r²SCAN+rVV10": -4.002}, {"member": "Ru", "RPBE": -3.942, "r²SCAN+rVV10": -3.748}, {"member": "Pd", "note": "Its own record lists a doubt.", "RPBE": -3.56, "r²SCAN+rVV10": -3.617}, {"member": "Ag", "note": "Its own record lists a doubt.", "RPBE": -3.715, "r²SCAN+rVV10": -3.632}, {"member": "In", "note": "Its own record lists a doubt, and the adatom is only metastable on the surface. A rearranged structure has an adsorption energy of -4.75 eV in RPBE.", "RPBE": -3.372, "r²SCAN+rVV10": -3.441}, {"member": "Sn", "note": "Its own record lists a doubt, and the adatom is only metastable on the surface. A rearranged structure has an adsorption energy of -4.64 eV in RPBE.", "RPBE": -3.314, "r²SCAN+rVV10": -3.517}, {"member": "Sb", "note": "Its own record lists a doubt, and the adatom is only metastable on the surface. A rearranged structure has an adsorption energy of -4.92 eV in RPBE.", "RPBE": -3.06, "r²SCAN+rVV10": -3.076}, {"member": "Ta", "RPBE": -4.539, "r²SCAN+rVV10": -4.393}, {"member": "W", "RPBE": -4.258, "r²SCAN+rVV10": -4.068}, {"member": "Ir", "note": "Its own record lists a doubt.", "RPBE": -3.604, "r²SCAN+rVV10": -3.577}, {"member": "Pt", "note": "Its own record lists a doubt.", "RPBE": -3.475, "r²SCAN+rVV10": -3.412}, {"member": "Au", "note": "Its own record lists a doubt.", "RPBE": -3.625, "r²SCAN+rVV10": -3.717}, {"member": "Pb", "note": "Its own record lists a doubt, and the adatom is only metastable on the surface. A rearranged structure has an adsorption energy of -4.98 eV in RPBE.", "RPBE": -3.349, "r²SCAN+rVV10": -3.385}, {"member": "Bi", "note": "Its own record lists a doubt, and the adatom is only metastable on the surface. A rearranged structure has an adsorption energy of -5.16 eV in RPBE.", "RPBE": -3.016, "r²SCAN+rVV10": -3.123}], "agreement": {"margin": 0.02, "r²SCAN+rVV10 against RPBE": {"on_each_member's_sign": {"agree": 27, "disagree": 0}, "on_each_pair's_order": {"agree": 298, "disagree": 45, "too_close_to_tell": 8}, "mean_difference": 0.133, "mean_absolute_difference_as_percent_of_the_mean_size": 4.9, "mean_absolute_difference_in_changes_between_members_as_percent_of_their_mean_size": 43.8}}}, {"quantity": "barrier for exchange with a surface atom, in eV", "methods_and_checks": ["Plane-wave PAW in the DFT code. Sites and paths were searched on a learned potential that was corrected to each member's first method, and were converged in every semilocal one, while any hybrid's values are single points. In an exchange the adatom takes a surface atom's place, and that atom becomes the adatom. On flat faces, mostly of metals, r²SCAN+rVV10's barriers have a median error of 26% against 87 measurements, which misses our mark of 20%. No strained, capped, alloyed or partly covered metal was among them."], "members": [{"member": "Mg", "note": "Its own record lists a doubt, and the adatom is only metastable on the surface. A rearranged structure has an adsorption energy of -4.97 eV in RPBE.", "RPBE": 1.34}, {"member": "Al", "note": "Its own record lists a doubt.", "RPBE": 1.408}, {"member": "Ti", "RPBE": 1.599, "r²SCAN+rVV10": 1.564}, {"member": "Cu", "note": "Its own record lists a doubt.", "RPBE": 1.524, "r²SCAN+rVV10": 1.388}, {"member": "Zn", "RPBE": 1.382, "r²SCAN+rVV10": 1.215}, {"member": "Ga", "RPBE": 1.257, "r²SCAN+rVV10": 1.099}, {"member": "Ge", "note": "Its own record lists a doubt.", "RPBE": 0.679, "r²SCAN+rVV10": 0.504}, {"member": "Zr", "note": "Its own record lists a doubt.", "RPBE": 1.387}, {"member": "Pd", "note": "Its own record lists a doubt.", "RPBE": 1.388, "r²SCAN+rVV10": 1.246}, {"member": "Ag", "note": "Its own record lists a doubt.", "RPBE": 1.237}, {"member": "In", "note": "Its own record lists a doubt, and the adatom is only metastable on the surface. A rearranged structure has an adsorption energy of -4.75 eV in RPBE.", "RPBE": 1.204, "r²SCAN+rVV10": 1.453}, {"member": "Sn", "note": "Its own record lists a doubt, and the adatom is only metastable on the surface. A rearranged structure has an adsorption energy of -4.64 eV in RPBE.", "RPBE": 1.285, "r²SCAN+rVV10": 1.444}, {"member": "Sb", "note": "Its own record lists a doubt, and the adatom is only metastable on the surface. A rearranged structure has an adsorption energy of -4.92 eV in RPBE.", "RPBE": 0.484, "r²SCAN+rVV10": 0.718}, {"member": "Ta", "RPBE": 1.561, "r²SCAN+rVV10": 1.408}, {"member": "Pt", "note": "Its own record lists a doubt.", "RPBE": 1.232, "r²SCAN+rVV10": 1.117}, {"member": "Au", "note": "Its own record lists a doubt.", "RPBE": 1.105, "r²SCAN+rVV10": 1.25}, {"member": "Pb", "note": "Its own record lists a doubt, and the adatom is only metastable on the surface. A rearranged structure has an adsorption energy of -4.98 eV in RPBE.", "r²SCAN+rVV10": 1.183}], "agreement": {"margin": 0.02}}]}